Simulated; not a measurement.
{"material": "amorphous Mn₄₇P₂₄Sc₁₅Co₁₄", "nominal_atomic_percent": {"Co": 14.0, "Mn": 47.0, "P": 24.0, "Sc": 15.0}, "how_its_cells_were_made": "The learned potential PET-OMat-S 1.0 cooled 4 melts of about 100 atoms (starting temperature 1600 to 1800 K) at 17 to 20 K/ps, with its pressure corrected to DFT's, to 45% of their starting temperature, and then to 300 K in a few ps. VASP, in r²SCAN at one k-point, with collinear spin from a ferromagnetic start, then relaxed each glass's atoms and volume at 0 K. So fast a quench leaves more disorder than a real glass has, and the composition may really crystallise or unmix.", "cell": "Number 2 of 3. One cell's values scatter about the glass's.", "atoms_in_the_cell": {"Co": 14, "Mn": 47, "P": 24, "Sc": 15}, "structure": {"method": "A learned potential's quench, relaxed in r²SCAN by VASP.", "cubic_cell_side_angstrom": 11.318, "positions_angstrom": {"Co": [[6.11, 4.71, 1.2], [9.87, 1.85, 10.94], [5.41, 8.0, 7.67], [2.92, 3.64, 10.57], [10.2, 4.18, 8.44], [9.49, 8.03, 8.53], [7.74, 8.99, 5.0], [9.29, 6.65, 10.73], [3.96, 0.18, 1.08], [4.33, 10.92, 5.16], [8.28, 3.06, 1.9], [9.07, 1.86, 8.48], [0.59, 9.34, 3.22], [6.08, 4.78, 5.21]], "Mn": [[2.76, 10.53, 3.16], [1.67, 1.76, 2.46], [4.28, 1.27, 3.32], [11.13, 11.23, 1.38], [1.4, 3.68, 8.81], [6.98, 0.05, 5.24], [1.91, 9.55, 0.5], [2.04, 1.32, 5.08], [11.25, 6.29, 9.13], [5.99, 3.28, 3.19], [8.55, 0.63, 1.15], [2.57, 3.65, 6.42], [5.68, 7.42, 4.57], [9.34, 7.16, 4.34], [5.89, 7.3, 1.57], [8.03, 2.87, 4.69], [3.97, 3.16, 1.4], [7.37, 5.55, 3.18], [7.64, 7.2, 6.78], [9.99, 1.54, 3.52], [4.57, 1.86, 10.42], [9.99, 0.22, 5.91], [0.72, 0.93, 7.53], [1.92, 10.13, 8.8], [9.81, 8.8, 6.18], [3.17, 1.72, 8.22], [3.1, 5.8, 8.39], [0.23, 6.93, 2.86], [11.17, 8.79, 10.13], [3.69, 5.91, 5.61], [6.5, 1.55, 8.54], [6.13, 11.0, 10.58], [1.74, 4.79, 2.12], [3.37, 3.54, 3.94], [0.94, 10.05, 5.79], [4.88, 3.77, 8.39], [9.25, 7.15, 1.69], [1.06, 7.81, 7.28], [4.63, 5.46, 3.11], [10.12, 6.11, 6.65], [10.55, 11.23, 9.69], [0.39, 6.81, 0.41], [1.1, 5.67, 4.95], [6.05, 1.5, 1.25], [3.36, 8.78, 5.95], [4.42, 8.74, 10.45], [2.04, 7.65, 9.94]], "P": [[7.51, 1.14, 3.17], [5.45, 5.78, 7.25], [5.81, 9.39, 5.92], [5.05, 4.19, 10.71], [4.07, 8.98, 1.49], [0.89, 5.24, 7.22], [8.21, 5.25, 0.89], [2.74, 11.17, 6.7], [10.91, 8.81, 1.34], [0.35, 7.91, 4.96], [8.84, 5.87, 8.75], [8.55, 5.06, 5.22], [0.4, 0.04, 3.94], [3.3, 8.23, 8.23], [11.06, 2.29, 9.19], [1.07, 3.39, 4.31], [10.74, 2.34, 1.51], [7.59, 8.13, 2.97], [3.53, 11.09, 10.23], [1.66, 5.4, 10.42], [10.98, 9.93, 7.81], [8.25, 0.53, 10.08], [8.04, 1.58, 6.62], [6.55, 8.86, 9.42]], "Sc": [[3.64, 6.28, 0.45], [10.2, 4.55, 3.16], [10.57, 3.12, 6.19], [7.6, 4.06, 7.41], [9.33, 10.08, 3.33], [7.55, 3.19, 10.55], [5.15, 2.2, 5.99], [2.78, 7.58, 3.29], [8.07, 10.33, 7.86], [10.65, 4.35, 11.2], [1.58, 1.44, 10.9], [6.46, 6.27, 9.86], [5.91, 10.25, 2.82], [8.54, 9.27, 11.2], [4.87, 10.6, 8.05]]}}, "density": {"method": "The volume that VASP's r²SCAN gave after the learned potential's quench.", "known_error": "Against 31 measured amorphous metals it was 3% high on average, and its root-mean-square error in a change was 9%.", "g_per_cm3": 5.53}}